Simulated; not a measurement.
{"formula": "Mg2CrWO6", "space_group": "P1", "property": "orbital make-up of the electronic states", "method": {"name": "r²SCAN+U (U = 1 eV on Cr and 3 eV on W), with Löwdin's projections of the states", "program": "our DFT code", "known_error": "In our tests on eleven compounds of Cr to Ni, VASP's U, which acts on other orbitals than our DFT code's, gave the d states 1 to 9 points more of the valence edge, in one made the lowest empty state another band's, and moved the d states' centre up by up to 0.4 eV and the anion's p down by up to 0.6 in the five where those were compared, while another choice of orbitals often changes a share by 10 to 60% of itself."}, "notes": ["Our DFT code projects the states on free atoms' orbitals, made orthogonal by Löwdin's method, and our own script averages over energy, so counts and shares are approximate.", "A shell's centre is the mean energy of the middle 80% of its filled states, over all its element's atoms, and its marks are the means around their 10% and 90% points. Its count includes its share of the bonds, so a formally empty shell has one too.", "What a shell has below the lowest energy that is counted, as in the 2s bands of N, O and F, is left out, so its count can be short.", "Energies are from the valence-band top, and states are counted down to −12 eV. A shell may have gaps between its marks, so its centre is a mean and needn't be a level. Weight in a distant band can pull a mark far out, and the centre too.", "The U lowers the filled states of the shell that it acts on and raises the empty ones, so these figures depend on its size.", "The shares of the highest filled and the lowest empty state are means over any states that are degenerate with them. Those within 0.3 eV can differ, since a flatter band nearby can outweigh that state.", "The rest of the states lies in shells that aren't named, such as most elements' outer s, or in no orbital, as between the atoms. Most metals' empty p shells aren't projected on, so their neighbours' counts and shares take in part of that weight.", "These states are calculated without spin–orbit coupling, which would split W 5d.", "The remaining notes are on the crystal's structure and ground state.", "The gap in r²SCAN+U may be too narrow, but a U on Mo or W can also open a gap in a crystal that is really a metal.", "The magnetic orders were compared without spin–orbit coupling, which is strong on W, and can change which is lowest.", "r²SCAN+U can choose the wrong magnetic order, or give one to a crystal that really has none.", "With a U, an order of the d orbitals can distort a crystal far more than it really does."], "caution": "The crystal's structure or ground state is in some doubt; see the notes after the results.", "values": {"filled_shells": {"Cr 3d": {"electrons_per_atom": 4.1, "centre_eV": -3.31, "lower_mark_eV": -6.6, "upper_mark_eV": -1.5}, "W 5d": {"electrons_per_atom": 3.2, "centre_eV": -5.53, "lower_mark_eV": -7.4, "upper_mark_eV": -0.5}, "O 2p": {"electrons_per_atom": 5.1, "centre_eV": -4.59, "lower_mark_eV": -7.0, "upper_mark_eV": -2.7}}, "shares_within_0.3_eV_of_the_valence_band_top_percent": {"W 5d": 50, "O 2p": 40, "Cr 3d": 6, "the rest": 5}, "shares_within_0.3_eV_of_the_conduction_band_bottom_percent": {"W 5d": 53, "Cr 3d": 24, "O 2p": 17, "the rest": 7}, "shares_of_the_highest_filled_state_percent": {"W 5d": 49, "O 2p": 42, "Cr 3d": 4, "the rest": 4}, "shares_of_the_lowest_empty_state_percent": {"W 5d": 49, "Cr 3d": 31, "O 2p": 14, "the rest": 7}}, "structure": {"cell": {"a": 5.072, "b": 5.123, "c": 5.424, "alpha": 62.14, "beta": 62.71, "gamma": 60.4}, "sites": [["Mg", "1a", 0, 0, 0], ["Mg", "1a", 0.4967, 0.5067, 0.5056], ["Cr", "1a", 0.7886, 0.8001, 0.623], ["W", "1a", 0.2874, 0.3006, 0.1241], ["O", "1a", 0.0689, 0.4156, 0.8451], ["O", "1a", 0.1731, 0.9177, 0.3384], ["O", "1a", 0.4036, 0.6849, 0.8377], ["O", "1a", 0.5516, 0.1864, 0.3415], ["O", "1a", 0.6727, 0.0846, 0.8344], ["O", "1a", 0.9048, 0.5843, 0.333]], "relaxed_in": "r²SCAN+U (U = 1 eV on Cr and 3 eV on W)", "starting_structure": "a calculated one from the Materials Project"}, "ground_state": {"method": "r²SCAN+U", "program": "our DFT code", "energy_above_hull_meV_per_atom": 82, "magnetic_order": "antiferromagnetic"}, "notes_on_the_results": {"notes": ["The remaining notes are on the crystal's structure and ground state.", "The crystal's relaxation began in space group R3 with 10 atoms in the primitive cell, and didn't keep that symmetry.", "Learned potentials relaxed some other structures of this formula and put them higher, and DFT didn't calculate them, so one may still be lower.", "The lowest calculated mixture of competing phases rests on the fitted energy of W, with which that metal's compounds are usually off by 0.1 eV for each of its atoms, and seldom by over 0.3. Alloys and other metal-rich compounds of W are left out in r²SCAN+U, and one of them might lower the mixture.", "The electrons with a U may settle in several states, and this is the lowest that a search found in this cell."]}, "run_times": {"this_property": ["Our DFT code, r²SCAN+U single point with density of states (20 atoms, 108 k-points, 1,092-point k-mesh for the density of states, spin-polarised): 3.8 min on 16 vCPUs (AMD EPYC)."]}}